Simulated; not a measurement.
{"formula": "CuHfTiS4", "space_group": "Imma", "property": "electric field gradients and quadrupole couplings", "method": {"name": "r²SCAN", "program": "dft", "known_error": "In our tests on 74 crystals, none a known magnet or with a U, 83 quadrupole couplings lay typically 10% from the measured ones, but small ones can be far off, and in four salts with nearly degenerate d orbitals Fe's Mössbauer splittings were mostly 1.6 to 3 times too large."}, "notes": ["The gradients are for atoms at rest. Vzz is the tensor's principal value of largest size. A coupling is the size of eQVzz/h, for the isotope's tabulated quadrupole moment Q (Stone, IAEA, INDC(NDS)-0833, 2021). A site's number counts its element's sites in the structure's order.", "Spin–orbit coupling is left out, which can move the gradients at and beside Hf. In our tests it moved some heavy elements' by next to nothing, and Bi's in Bi₂Se₃ by over half.", "The remaining notes are on the crystal's structure and ground state.", "Without a U, r²SCAN can turn an insulating sulfide or selenide with moments into a metal, as r²SCAN did GaV₄S₈ in our tests, though most such metals had no gap in HSE06 either.", "r²SCAN can give a metal moments that are too large, or that the real one lacks, and can choose the wrong order."], "caution": "Some of these results are doubtful; see the notes after them.", "structure": {"cell": {"a": 7.123, "b": 7.288, "c": 10.187}, "sites": [["Cu", "4e", 0, 0.25, 0.6318], ["Hf", "4a", 0, 0, 0], ["Ti", "4c", 0.25, 0.25, 0.25], ["S", "8h", 0, 0.0125, 0.2489], ["S", "8i", 0.2479, 0.25, 0.0055]], "relaxed_in": "r²SCAN", "starting_structure": "a calculated one from the Alexandria database"}, "values": {"sites": {"Cu": {"Vzz_1e21_V_per_m2": -1.26, "asymmetry": 0.64, "isotope": "63Cu", "quadrupole_coupling_size_MHz": 6.68, "highest_NQR_line_MHz": 3.56}, "Hf": {"Vzz_1e21_V_per_m2": 3.32, "asymmetry": 0.68, "isotope": "177Hf", "quadrupole_coupling_size_MHz": 271, "highest_NQR_line_MHz": 55.2}, "Ti": {"Vzz_1e21_V_per_m2": -2.04, "asymmetry": 0.73, "isotope": "49Ti", "quadrupole_coupling_size_MHz": 12.2, "highest_NQR_line_MHz": 2.46}, "S1": {"Vzz_1e21_V_per_m2": 2.19, "asymmetry": 0.59, "isotope": "33S", "quadrupole_coupling_size_MHz": 3.67, "highest_NQR_line_MHz": 1.94}, "S2": {"Vzz_1e21_V_per_m2": 2.4, "asymmetry": 0.55, "isotope": "33S", "quadrupole_coupling_size_MHz": 4.02, "highest_NQR_line_MHz": 2.11}}}, "ground_state": {"method": "r²SCAN", "program": "dft", "energy_above_hull_meV_per_atom": 7, "magnetic_order": "ferrimagnetic", "kind_of_order_is_decided_in_this_method": false}, "notes_on_the_results": {"notes": ["By Löwdin's projections, Cu's d orbitals hold 9.75 electrons, and dxy + dx²−y² − (dxz + dyz)/2 − dz² is +0.01, with z along the axis of Vzz. These counts move charge from anions to cations, so they compare only between sites with like neighbours, and to about 0.03 electron. A positive imbalance makes Vzz more positive, but uneven p orbitals, which aren't counted, often outweigh it.", "At Hf, Ti, S1 and S2, a coarser mesh of k-points may change the gradient by up to a quarter, or by 0.04 × 10²¹ V/m² where it is small.", "The gradients are those of the magnetic state, whose order, uneven filling of the orbitals or slight distortion can give a site a gradient or an asymmetry that the structure's symmetry forbids. Where it makes a site's atoms differ, the largest is given. Vzz runs from −1.26 to −0.97 at Cu, from +2.79 to +3.32 at Hf, from −2.04 to −1.40 at Ti, from +2.03 to +2.19 at S1 and from +2.31 to +2.40 at S2. An NQR line leaves out the hyperfine field of that order, which would split it.", "The remaining notes are on the crystal's structure and ground state.", "The magnetic order is undecided, since the lowest states are too close to rank with confidence.", "In its magnetic order, a distortion shifts atoms by up to 0.04 Å, which is averaged out in the structure that is given."]}, "run_times": {"this_property": ["r²SCAN single point with electric field gradients, 2 runs (28 atoms, spin-polarised): 1.8 min (96 k-points) and 3.5 min (192 k-points) on 16 vCPUs (AMD EPYC).", "r²SCAN single point (28 atoms, 192 k-points, spin-polarised): 3.7 min on 16 vCPUs (AMD EPYC).", "Together these used 2.4 vCPU-hours."]}}